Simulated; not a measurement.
{"formula": "ScZr", "space_group": "Pmmn", "property": "orbital make-up of the electronic states", "method": {"name": "r²SCAN, with Löwdin's projections of the states", "program": "our DFT code", "known_error": "In our tests on 61 crystals, our DFT code and VASP agreed within 0.05 eV on a centre and 1 point on a share nine times in ten, but another choice of orbitals often changes a share by 10 to 60% of itself, and typically moves a centre by 0.1 eV, or by 0.3 for an early metal's d and 0.7 for a metal's p."}, "notes": ["Our DFT code projects the states on free atoms' orbitals, made orthogonal by Löwdin's method, and our own script averages over energy, so counts and shares are approximate.", "A shell's centre is the mean energy of the middle 80% of its filled states, over all its element's atoms, and its marks are the means around their 10% and 90% points. Its count includes its share of the bonds, so a formally empty shell has one too.", "Energies are from the Fermi level, and states are counted down to −17 eV. A shell may have gaps between its marks, so its centre is a mean and needn't be a level. Weight in a distant band can pull a mark far out, and the centre too.", "Densities of states are of both spins, and are converged to about 5%, except beside narrow peaks and in dips. Those at the Fermi level are averaged over about 0.1 eV, so beside a steep edge they take in its tail.", "The rest of the states lies in shells that aren't named, such as most elements' outer s, or in no orbital, as between the atoms. Most metals' empty p shells aren't projected on, so their neighbours' counts and shares take in part of that weight.", "The d shell of Sc is wide enough to take in part of the neighbours' states, so its weight in the filled states and at the Fermi level can be too high."], "caution": "The crystal's structure or ground state is in some doubt; see the notes after the results.", "values": {"filled_shells": {"Sc 3d": {"electrons_per_atom": 1.8, "centre_eV": -0.93, "lower_mark_eV": -2.1, "upper_mark_eV": -0.1}, "Zr 4d": {"electrons_per_atom": 3.2, "centre_eV": -1.16, "lower_mark_eV": -2.3, "upper_mark_eV": -0.2}}, "states_at_the_fermi_level_per_eV_per_atom": 1.35, "mean_states_per_eV_per_atom_in_ranges_from_the_fermi_level": {"−1.5 to 0 eV": 1.32, "−0.3 to 0 eV": 1.58, "0 to 0.3 eV": 0.91, "0 to 1.5 eV": 1.36}, "shares_at_the_fermi_level_percent": {"Zr 4d": 44, "Sc 3d": 43, "the rest": 13}, "states_at_the_fermi_level_per_eV_per_atom_of_its_element": {"Sc 3d": 1.16, "Zr 4d": 1.18}}, "structure": {"origin_choice": 2, "cell": {"a": 3.257, "b": 5.085, "c": 5.789}, "sites": [["Sc", "2a", 0.25, 0.25, 0.0932], ["Zr", "2b", 0.25, 0.75, 0.4194]], "relaxed_in": "r²SCAN", "starting_structure": "a calculated one from the Open Quantum Materials Database"}, "ground_state": {"method": "r²SCAN", "program": "our DFT code", "energy_above_hull_meV_per_atom": 20, "magnetic_order": "none"}, "notes_on_the_results": {"notes": ["Within 1.5 eV of the Fermi level the density of states, per eV and atom and averaged over about 0.1 eV, is highest (2.08) at +1.25 eV. Within 1.5 eV of the Fermi level it is lowest (0.71) at +0.35 eV.", "The remaining notes are on the crystal's structure and ground state.", "Another structure of this formula, one from OQMD in space group C2/m, lies 6 meV per atom below the crystal."]}, "run_times": {"this_property": ["Our DFT code, r²SCAN single point with density of states (4 atoms, 462 k-points, 3,120-point k-mesh for the density of states): 38 s on 4 vCPUs (Intel Xeon)."]}}